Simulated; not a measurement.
{"formula": "LaVSi3", "space_group": "P6_3/mmc", "property": "Bader charges", "method": {"name": "r²SCAN, with Bader's analysis of the density", "program": "our DFT code", "known_error": "In our tests on over 100 crystals, our DFT code's and VASP's mean charges of an element differed by 0.01 e in the median, and by about 0.3 e at most, in perchlorates, where our DFT code's match a calculation with all the electrons."}, "notes": ["A Bader charge is not an oxidation state: in a salt it's usually smaller, and in an alloy it also counts how the atoms share the space.", "Our own script averages the atoms' charges, and gives any maximum of the density on a bond between two like atoms of a non-metal or metalloid to those atoms.", "Electrons between the atoms, as in an electride, count as an atom's unless the density has a maximum there."], "caution": "The crystal's structure or ground state is in some doubt; see the notes after the results.", "values": {"mean_charges_e": {"La": 1.48, "V": 0.84, "Si": -0.77}, "mean_basin_volumes_Å3": {"La": 20.0, "V": 11.7, "Si": 19.9}}, "structure": {"cell": {"a": 6.089, "c": 5.701}, "sites": [["La", "2c", "1/3", "2/3", 0.25], ["V", "2a", 0, 0, 0], ["Si", "6h", 0.7998, 0.5996, 0.25]], "relaxed_in": "r²SCAN", "starting_structure": "a calculated one from the Alexandria database"}, "ground_state": {"method": "r²SCAN", "program": "our DFT code", "energy_above_hull_meV_per_atom": 29, "magnetic_order": "antiferromagnetic"}, "notes_on_the_results": {"notes": ["The remaining notes are on the crystal's structure and ground state.", "Only some starts reach its moments, and DFT often gives such a metal moments that the real one lacks, so this one's may not be real."]}, "run_times": {"this_property": ["Our DFT code, r²SCAN single point with Bader charges (10 atoms, 576 k-points, spin-polarised): 32 s on 16 vCPUs (AMD EPYC)."]}}